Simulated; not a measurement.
{"formula": "Ag4V2O7", "space_group": "Pbca", "property": "relaxed structure and ground state", "method": {"name": "revPBE", "program": "dft", "in_general": "The crystal is relaxed with density functional theory in a plane-wave PAW code, using revPBE, a GGA functional, with spin. DFT starts from a learned potential's guess (PET-MAD or PET-OMat) where that lies near the starting structure, and from the starting structure too where the guess goes far. A few collinear magnetic orders are tried wherever a moment survives, and the relaxation keeps the starting symmetry unless such an order lowers it. All this is at 0 K, for perfectly ordered crystals, without zero-point energy, spin–orbit coupling, a Hubbard U or long-range dispersion forces."}, "structure": {"cell": {"a": 12.07, "b": 16.905, "c": 20.203}, "sites": [["Ag", "8c", -0.0719, 0.224, 0.0949], ["Ag", "8c", 0.0093, 0.6022, 0.9212], ["Ag", "8c", -0.0164, 0.1052, 0.4217], ["Ag", "8c", 0.0398, 0.1681, 0.9112], ["Ag", "8c", 0.2046, 0.222, 0.6569], ["Ag", "8c", 0.2025, 0.1754, 0.3218], ["Ag", "8c", 0.1962, 0.0434, 0.8495], ["Ag", "8c", 0.2245, 0.0818, 0.1626], ["V", "8c", 0.0748, 0.7132, 0.747], ["V", "8c", 0.0395, -0.0105, 0.2625], ["V", "8c", 0.2325, 0.0684, 0.9989], ["V", "8c", 0.2661, 0.6376, 0.4975], ["O", "8c", -0.1007, 0.1097, 0.744], ["O", "8c", 0.0168, 0.4988, 0.1612], ["O", "8c", 0.0593, 0.4987, 0.2963], ["O", "8c", -0.0009, 0.7536, 0.3139], ["O", "8c", -0.001, 0.7282, 0.6772], ["O", "8c", 0.1539, 0.8027, -0.006], ["O", "8c", 0.1071, 0.1115, -0.0038], ["O", "8c", 0.2987, 0.2631, 0.7417], ["O", "8c", 0.1973, 0.6014, 0.0691], ["O", "8c", 0.1537, 0.1479, 0.4267], ["O", "8c", 0.2179, 0.5374, 0.5044], ["O", "8c", 0.1449, 0.0591, 0.2534], ["O", "8c", 0.1546, 0.1607, 0.5663], ["O", "8c", 0.1933, 0.589, 0.9272]], "relaxed_in": "revPBE", "starting_structure": "a measured one from the Crystallography Open Database", "before_relaxation": {"space_group": "Pbca", "cell": {"a": 10.89, "b": 13.925, "c": 18.82}, "sites": [["Ag", "8c", 0.0009, 0.1409, 0.0898], ["Ag", "8c", 0.0018, 0.6235, 0.9165], ["Ag", "8c", 0.0091, 0.1146, 0.4176], ["Ag", "8c", 0.009, 0.1303, 0.9141], ["Ag", "8c", 0.2228, 0.1011, 0.6733], ["Ag", "8c", 0.2485, 0.1221, 0.3294], ["Ag", "8c", 0.2493, 0.1295, 0.8355], ["Ag", "8c", 0.2488, 0.1576, 0.161], ["V", "8c", 0.0142, 0.7493, 0.743], ["V", "8c", 0.0174, 0.0166, 0.2421], ["V", "8c", 0.2451, 0.0032, 0.9981], ["V", "8c", 0.2446, 0.7291, 0.5012], ["O", "8c", 0.01, 0.0818, 0.7089], ["O", "8c", 0.032, 0.622, 0.2105], ["O", "8c", 0.065, 0.5067, 0.3347], ["O", "8c", 0.085, 0.74, 0.324], ["O", "8c", 0.095, 0.6945, 0.6786], ["O", "8c", 0.127, 0.6926, 0.0009], ["O", "8c", 0.132, 0.0846, 0.0049], ["O", "8c", 0.144, 0.2381, 0.7584], ["O", "8c", 0.159, 0.5031, 0.0694], ["O", "8c", 0.168, 0.232, 0.4251], ["O", "8c", 0.168, 0.6114, 0.5003], ["O", "8c", 0.172, 0.0289, 0.2271], ["O", "8c", 0.172, 0.2333, 0.5783], ["O", "8c", 0.179, 0.5078, 0.9175]]}}, "values": {"volume_Å3_per_atom": 19.82, "density_g_per_cm3": 4.16, "formation_energy_eV_per_atom": -1.266, "band_gap_eV": 1.88, "least_direct_gap_eV": 1.88, "magnetic_order": "none"}, "measured": ["The calculation began from the structure of COD 1007100 (Masse et al., Acta Crystallographica C (39,1983-), 1983)."], "notes_on_the_results": {"notes": ["Relaxed Ag₄V₂O₇: space group Pbca, 208 atoms in the primitive cell, 19.82 Å³ per atom, 4.16 g/cm³", "Neighbours: Ag1 and Ag4 have 2 O at 2.10 to 2.13 Å (170 to 176° apart) and 1 Ag at 3.05 to 3.09 Å [more O from 3.06 Å]. Ag2 has 3 O (1 at 2.23, 1 at 2.24 and 1 at 2.41 Å) and 2 Ag at 3.05 and 3.17 Å [AgO₃, flat, with angles of 96, 106 and 157°]. Ag3 has 3 O (1 at 2.18, 1 at 2.19 and 1 at 2.46 Å, the nearest two 161° apart) and 1 Ag at 3.17 Å [AgO₃, flat, with angles of 92, 106 and 161°]. Ag5 has 3 O (1 at 2.17, 1 at 2.19 and 1 at 2.56 Å, the nearest two 163° apart) [AgO₃, flat, with angles of 90, 106 and 163°]. Ag6 has 4 O (2 at 2.25, 1 at 2.50 and 1 at 2.93 Å) [AgO₄, with angles of 84 to 155°]. Ag7 has 2 O at 2.10 and 2.20 Å (164° apart), 1 V at 3.08 Å and 1 Ag at 3.09 Å [2 more O at 3.23 to 3.29 Å]. Ag8 has 2 O at 2.11 and 2.14 Å (178° apart) [1 more O at 3.20 Å]. V1, V2, V3 and V4 have 4 O at 1.68 to 1.84 Å [VO₄ tetrahedron]. O1 and O11 have 2 V at 1.79 to 1.84 Å (146 to 154° apart). O2, O8, O10, O13 and O14 have 1 V at 1.69 to 1.75 Å and 2 Ag at 2.17 to 2.46 Å. O3, O6 and O7 have 1 V at 1.68 to 1.69 Å and 1 Ag at 2.10 to 2.13 Å (V–O–Ag 123 to 152°). O4 and O12 have 1 V at 1.73 to 1.74 Å and 2 Ag (1 at 2.10 to 2.11 and 1 at 2.50 to 2.56 Å). O5 has 1 V at 1.70 Å and 2 Ag at 2.11 and 2.93 Å. O9 has 1 V at 1.74 Å and 2 Ag at 2.14 and 2.19 Å. The shortest V–V distance is 3.47 Å.", "DFT ends in this structure from the starting structure. From a learned potential's guess it ends with 208 of the 208 atoms over 0.15 Å from their places here, by up to 3.65 Å for O, in a cell that is strained by up to 6%. That is 1859 meV higher for all 208 atoms together, though on another k-mesh.", "Formation energy: −1.266 eV per atom, from fcc Ag (space group Fm-3m), bcc V (space group Im-3m) and O₂ molecules.", "Magnetism: no moments survive from a start with parallel spins.", "Band gap (revPBE): 1.88 eV, direct, at Γ. The valence bands are as high at the zone-boundary point k = (0, 0.5, 0), to within 0.01 eV. Here k is in the reciprocal axes of the conventional cell."]}, "run_times": {"this_calculation": ["The learned potential PET-OMat, first guess at the structure, which DFT may not use (208 atoms): 1.9 min on 4 vCPUs (AMD EPYC).", "revPBE single point, 4 runs (208 atoms): from 1.9 min to 5.4 min (both of those: 12 k-points) on 16 vCPUs, summing to 12 min.", "revPBE relaxation, 5 runs (208 atoms): from 78 s (2 k-points, 2 steps) to 16 min (4 k-points, 31 steps) on 16 vCPUs, summing to 30 min.", "revPBE single point with band energies, 2 runs (208 atoms, 4 k-points): 4.3 min (bands at 20 k-points) and 9.9 min (bands at 32 k-points) on 16 vCPUs (AMD EPYC).", "Together these used 15 vCPU-hours."]}}